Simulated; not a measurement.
{"formula": "Cs2Se2", "space_group": "Pbam", "property": "band gap", "method": {"name": "HSE06, without phonons or spin–orbit coupling, but for the values that name the coupling", "program": "dft", "known_error": "In our tests on 150 semiconductors to which it gave 1 to 4 eV, HSE06 missed the measured gap by 0.3 eV on average, and was up to about 1 eV too narrow in ionic ones."}, "notes": ["HSE06's band edges were sought on its k-mesh, at points where the ground state's bands lie at or near their edges, and where its own levels pointed to a narrower gap. So a place that symmetry doesn't fix is usually taken from those bands, and is only rough.", "Coordinates of k are in the reciprocal axes of the conventional cell."], "caution": "The crystal's structure or ground state is in some doubt; see the notes after the results.", "structure": {"cell": {"a": 5.838, "b": 10.995, "c": 4.616}, "sites": [["Cs", "4g", 0.1679, 0.1401, 0], ["Se", "4h", 0.1262, 0.4131, 0.5]], "relaxed_in": "r²SCAN+rVV10", "starting_structure": "a calculated one from the Alexandria database"}, "values": {"band_gap_eV": 2.27, "gap_type": "indirect", "valence_top_at": "Γ", "conduction_bottom_at": "near k = (0.2, 0, 0)", "least_direct_gap_eV": 2.35, "least_direct_gap_at": "near k = (0.2, 0, 0)", "band_gap_with_spin_orbit_eV": 2.24}, "ground_state": {"method": "r²SCAN+rVV10", "program": "dft", "energy_above_hull_meV_per_atom": 0, "band_gap_eV": 1.6, "magnetic_order": "none"}, "notes_on_the_results": {"notes": ["At their nearest, the two edges' k-points lie 0.22 Å⁻¹ apart.", "The gap with spin–orbit coupling is HSE06's, less the 0.03 eV that the coupling takes from the gap in r²SCAN on this structure.", "The remaining notes are on the crystal's structure and ground state.", "Only estimates put some other structures of this formula higher, so one may still be lower. They rest partly on stored DFT results in the DFT code's r²SCAN, shifted by a fit to the scale of the DFT code's r²SCAN+rVV10, and partly on a structure that a learned potential relaxed, and DFT didn't."]}, "run_times": {"this_property": ["HSE06 single point with band energies (8 atoms, 40 k-points, bands at 7 k-points): 24 s on 16 vCPUs (Intel Xeon).", "r²SCAN single point, 2 runs (8 atoms): 11 s (36 k-points) and 20 s (140 k-points) on 4 vCPUs (Intel Xeon).", "r²SCAN single point with band energies, 2 runs (8 atoms, 36 k-points): 8 s (bands at 12 k-points) and 17 s (bands at 72 k-points) on 4 vCPUs (Intel Xeon).", "r²SCAN+SOC single point with band energies (8 atoms, 36 k-points, with a search for the band edges over many further k-points): 12 s on 16 vCPUs (Intel Xeon).", "Together these used 13 vCPU-minutes.", "Of these, the runs added for a study of the band edges with spin–orbit coupling (methods run: r²SCAN, r²SCAN+SOC) used 6.9 vCPU-minutes.", "A calculation may also rest on runs that weren't added for it."]}}